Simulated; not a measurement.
{"formula": "CuAl2", "space_group": "I4/mcm", "property": "a first look at the mean thermal expansion and, from orthorhombic up, each axis's", "method": {"name": "quasi-harmonic phonons in a learned potential, starting from the crystal as relaxed in r²SCAN", "program": "the learned potential PET-MAD", "settings": {"potential": "PET-MAD"}, "run_in": "PET-MAD", "by_quantity": ["bulk modulus: PET-MAD, Reuss's bound at 300 K, on a structure that the potential relaxed and DFT didn't", "Grüneisen parameter: PET-MAD, quasi-harmonic to first order, on a structure that the potential relaxed and DFT didn't, at 300 K", "heat capacity: PET-MAD, quasi-harmonic to first order, at constant pressure, on a structure that the potential relaxed and DFT didn't, at 300 K", "linear thermal expansion: PET-MAD, quasi-harmonic to first order, on a structure that the potential relaxed and DFT didn't, at 300 K; a mean over directions"], "in_general": "The potential, not DFT, relaxes the crystal, whose phonons are calculated with it pulled and pushed. Grüneisen's relation gives the expansion, at the volume of 0 K. A potential's phonons can change erratically with strain. Which axis expands most is often wrong. The potential gives the forces and stresses. Our own scripts relax the crystal and take its compliance and force constants by finite differences, phonopy interpolates those, and the scripts sum over the modes.", "caveats": ["This first-order formula was chosen here over the full quasi-harmonic one because it matched measured expansions better, and this crystal may have been among those compared."]}, "caution": "Some of these results are doubtful; see the notes after them.", "structure": {"cell": {"a": 5.997, "c": 4.805}, "sites": [["Cu", "4a", 0, 0, 0.25], ["Al", "8h", 0.1594, 0.6594, 0]], "relaxed_in": "r²SCAN", "starting_structure": "a measured one from the Crystallography Open Database"}, "values": {"mean_linear_thermal_expansion_at_300_K_by_a_learned_potential_in_10⁻⁶/K": 14.1, "mean_linear_thermal_expansion_from_300_to_1000_K_by_a_learned_potential_in_10⁻⁶/K": null, "mean_Grüneisen_parameter_at_300_K_by_a_learned_potential": 1.75, "thermal_pressure_coefficient_at_300_K_by_a_learned_potential_in_MPa/K": 4.56, "Reuss_bulk_modulus_at_300_K_by_a_learned_potential_in_GPa": "105.6 (and 109.5 at 0 K without vibrations)", "heat_capacity_at_constant_pressure_at_300_K_by_a_learned_potential_in_J/(K·mol_of_atoms)": 23.4, "thermal_expansion_along_a_at_300_K_by_a_learned_potential_in_10⁻⁶/K": 8.8, "thermal_expansion_along_b_at_300_K_by_a_learned_potential_in_10⁻⁶/K": 8.8, "thermal_expansion_along_c_at_300_K_by_a_learned_potential_in_10⁻⁶/K": 24.6}, "notes_on_the_results": {"notes": ["Thermal expansion, quasi-harmonic to first order, in the learned potential PET-MAD, which learned r²SCAN. The potential itself relaxed the crystal, to 14.50 Å³ per atom, and every value here is for that structure, which DFT didn't relax. The phonons are on a dense mesh, with the crystal pulled and pushed a little. The axes are those of its cell in I4/mcm, with a = 6.00 and c = 4.84 Å. The values along them are very unsure: the length of our pulls alone can part two equivalent directions by 10 × 10⁻⁶/K, as it did when hcp Zr was treated as orthorhombic. It leaves out electrons, spins, defects, melting and other changes of phase, and any anharmonicity beyond the modes' shift with strain.", "At 300 K the mean linear coefficient is 14.1 × 10⁻⁶/K: 8.8 across c and 24.6 along c. The mean coefficient is 7.9 at 100 K, 12.7 at 200 K, 14.7 at 400 K, 14.9 at 500 K and 15.2 at 700 K. By 1000 K its length along an axis has changed by over 1.7%, beyond which this first-order theory isn't trusted. At face value, and if the crystal stays solid, it gives an average of 15.0 from 300 to 1000 K, which isn't counted as a result. The modes and the stiffness are kept as at 0 K, so a real crystal's coefficient usually rises further when hot.", "At 300 K the coefficient is the mean Grüneisen parameter, 1.75, times the heat capacity, 2.60 J/(K cm³), over three times the bulk modulus, 107.8 GPa by Reuss's bound, all at the volume that zero-point motion gives at 0 K. The first two multiply to the thermal pressure coefficient, by which the pressure rises at fixed volume: 4.56 MPa/K.", "The lowest third of the modes, at 121 cm⁻¹ on average and with 51% of their kinetic energy on Cu, have a Grüneisen parameter of 1.61, and add 4.6 × 10⁻⁶/K to the mean coefficient. For the middle third (209 cm⁻¹, 70% on Al) those are 1.85 and 5.0, and for the highest (284 cm⁻¹, 81% on Al) 1.81 and 4.6.", "If the cell were held, the thermal pressure would grow by 4.07 across c and 5.39 along c, in MPa/K. The compliances that turn that into strain, at the volume of 0 K, are S₁₁ + S₁₂ = 5.13, S₁₃ = −2.23 and S₃₃ = 7.93 per TPa.", "Zero-point motion changes the static crystal's volume by +0.69%, and warming to 300 K by a further +0.82%. That takes the bulk modulus from the static crystal's 109.5 GPa to 105.6. The heat capacity at 300 K is 22.8 J/(K·mol of atoms) at constant volume, and 23.4 at constant pressure."], "on_the_method": {"caveats": ["The phonons are on a dense mesh, with the crystal pulled and pushed a little. The axes are those of its cell in I4/mcm, with a = 6.00 and c = 4.84 Å. The values along them are very unsure: the length of our pulls alone can part two equivalent directions by 10 × 10⁻⁶/K, as it did when hcp Zr was treated as orthorhombic. It leaves out electrons, spins, defects, melting and other changes of phase, and any anharmonicity beyond the modes' shift with strain."]}}, "run_times": {"this_calculation": ["The learned potential PET-MAD, relaxation (6 atoms): 8 s on 4 vCPUs (AMD EPYC).", "The learned potential PET-MAD, relaxation, and quasi-harmonic phonons in supercells (6-atom unit cell): 67 s on 4 vCPUs (AMD EPYC).", "Together these used 5.0 vCPU-minutes."]}}